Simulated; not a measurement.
{"formula": "Zr2Sn3", "space_group": "C2/m", "property": "plasma frequency and Fermi velocity", "method": {"name": "r²SCAN", "program": "The DFT code and BoltzTraP2 26.3.1", "known_error": "In our tests on 28 metals, its plasma frequencies missed the measured ones by 13% in the median and were mostly too high, most of all in the magnets Fe and FeSn, at 1.7 and 2.6 times the measured."}, "notes": ["BoltzTraP2 interpolated the bands from 10500 irreducible k-points. The sums over the Fermi surface are at 300 K, without spin–orbit coupling. The plasma frequency is Drude's, unscreened. All electrons are taken to have one mean free path λ, which isn't calculated. Correlations that make electrons heavier are left out."], "values": {"plasma_frequency_eV": 3.11, "rms_fermi_velocity_1e5_m_per_s": 4.73, "resistivity_times_mean_free_path_1e-16_ohm_m2": 26.4, "lowest_plasma_frequency_eV": 2.5, "highest_plasma_frequency_eV": 3.45, "resistivity_times_mean_free_path_along_best_axis_1e-16_ohm_m2": 20.1, "resistivity_times_mean_free_path_along_worst_axis_1e-16_ohm_m2": 40.7}, "structure": {"cell": {"a": 10.481, "b": 4.164, "c": 7.056, "beta": 131.51}, "sites": [["Zr", "4i", 0.4238, 0, 0.6486], ["Sn", "2a", 0, 0, 0], ["Sn", "4i", 0.1859, 0, 0.7564]], "relaxed_in": "r²SCAN", "starting_structure": "a calculated one from the Alexandria database"}, "ground_state": {"method": "r²SCAN", "program": "dft", "energy_above_hull_meV_per_atom": 99, "magnetic_order": "none"}, "notes_on_the_results": {"notes": ["The plasma frequency is 3.45 eV at 15° from the normal to the bc plane, 3.29 at 15° from c and 2.50 along b, with a root mean square of 3.11. On their own k-mesh, these sums have 0.38 states per eV and atom at the Fermi level.", "The resistivity times λ is 20.1 × 10⁻¹⁶ Ω m² at 12° from a, 25.3 at 12° from the normal to the ab plane and 40.7 along b, with a harmonic mean of 26.4.", "The remaining notes are on the crystal's structure and ground state.", "Another structure of this formula, one built by analogy with a form of Ti₂Sn₃, in space group Cmce, lies 43 meV per atom below the crystal."]}, "run_times": {"this_property": ["r²SCAN single point with band energies (5 atoms, 400 k-points, bands at 186 k-points): 24 s on 4 vCPUs (Intel Xeon).", "r²SCAN single point with band energies, 12 runs (5 atoms, 400 k-points): from 7 s (bands at 485 k-points) to 38 s (bands at 2,625 k-points) on 16 vCPUs (Intel Xeon), summing to 3.7 min.", "BoltzTraP2, band interpolation and Boltzmann transport, 3 runs (5 atoms): from 3 s (4 bands, 186 irreducible k-points) to 11 s (5 bands, 1,277 irreducible k-points) on 4 vCPUs (AMD EPYC), summing to 18 s.", "BoltzTraP2, band interpolation and Boltzmann transport, 2 runs (5 atoms, 5 bands): 36 s (3,714 irreducible k-points) and 5.6 min (10,500 irreducible k-points) on 32 vCPUs (AMD EPYC).", "Together these used 4.3 vCPU-hours."]}}